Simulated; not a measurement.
{"formula": "Ba4RhAu", "space_group": "C2/c", "property": "Mössbauer parameters", "of": {"nucleus": "197Au"}, "method": {"name": "r²SCAN+rVV10", "program": "dft", "known_error": "Those of linear gold(I) were 11 to 38% too small, and those of square-planar gold(III) up to 1.9 mm/s off, most of all where the measured one is near zero. These runs use the DFT code's usual PAW data, as the ground state did."}, "notes": ["The hyperfine field rests on the calculated magnetic order, leaves out its orbital and dipolar parts, which can be as large, and isn't given as a value. It has hardly been tested at this nucleus, and may be several times off.", "Spin–orbit coupling is left out, which can move the gradients at and beside Au. In our tests it moved some heavy elements' by next to nothing, and Bi's in Bi₂Se₃ by over half.", "The line was fitted to shifts from −1.47 to +2.45 mm/s, so one outside that range may be further off."], "caution": "The crystal's structure or ground state is in some doubt; see the notes after the results.", "values": {"sites": {"Au": {"isomer_shift_mm_per_s": null, "quadrupole_splitting_mm_per_s": 0.82, "Vzz_1e21_V_per_m2": 7.54, "asymmetry": 0.38, "Vzz_axis": "at 40° to its shortest bond (to Ba)", "contact_hyperfine_field_T": null}}}, "structure": {"cell": {"a": 9.299, "b": 17.779, "c": 7.798, "beta": 125.77}, "sites": [["Ba", "8f", 0.2284, 0.1857, 0.2431], ["Ba", "8f", 0.2347, 0.0532, 0.7327], ["Rh", "4e", 0, 0.0806, 0.25], ["Au", "4e", 0, 0.5725, 0.25]], "relaxed_in": "r²SCAN+rVV10", "starting_structure": "a calculated one from the Alexandria database"}, "ground_state": {"method": "r²SCAN+rVV10", "program": "dft", "energy_above_hull_meV_per_atom": 32, "magnetic_order": "ferromagnetic", "kind_of_order_is_decided_in_this_method": false}, "notes_on_the_results": {"notes": ["The parameters are for atoms at rest. Velocities are for the γ ray of 77.3 keV. The splitting has the sign of eQVzz, for the ground level's tabulated quadrupole moment Q of +547 mb (Stone, IAEA, INDC(NDS)-0833, 2021).", "At Au the isomer shift comes out as +8.89 mm/s.", "At Au the calculation gives a contact hyperfine field of +28.5 T, counted as positive along the crystal's net spin moment.", "By Löwdin's projections in the DFT code, Au's d orbitals hold 9.70 electrons, and dxy + dx²−y² − (dxz + dyz)/2 − dz² is +0.01, with z along the axis of Vzz. These counts move charge from anions to cations, so they compare only between sites with like neighbours, and to about 0.03 electron. A positive imbalance makes Vzz more positive, but uneven p orbitals, which aren't counted, often outweigh it.", "The isomer shift is against a source in Pt, from the density at the nucleus by a straight line that is fitted to the measured shifts of 12 sites. It misses those by nearly a fifth of their range, so the shift isn't given as a value.", "The remaining notes are on the crystal's structure and ground state.", "Started from a learned potential's guess instead, DFT relaxes the crystal into another form, with space group C2/c and 38.64 Å³ per atom, which is 17 meV per atom lower.", "Another structure of this formula, one from Alexandria in space group P2_1/c, lies 17 meV per atom below the crystal.", "The magnetic order is undecided, since no order with opposed spins was tried. DFT often gives a metal weak moments that the real one lacks, so this one's may not be real."]}, "run_times": {"this_property": ["r²SCAN+rVV10 single point with electric field gradients (12 atoms, 384 k-points, spin-polarised): 12 min on 16 vCPUs (Intel Xeon).", "r²SCAN+rVV10 single point with electric field gradients on a coarser k-mesh as a check (12 atoms, 189 k-points, spin-polarised): 91 s on 16 vCPUs (Intel Xeon).", "r²SCAN+rVV10 single point, 2 runs (12 atoms, 189 k-points, spin-polarised): 2.0 to 2.8 min each on 16 vCPUs.", "Together these used 4.8 vCPU-hours."]}}